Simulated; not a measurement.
{"formula": "CuInSiSe4", "space_group": "I-4", "property": "Pockels effect", "method": {"name": "r²SCAN perturbation theory for χ⁽²⁾, the Raman tensors and the Born charges, and r²SCAN+rVV10 finite displacements for the vibrations at Γ, in a clamped cell at 0 K and at low optical frequency", "program": "The DFT code, with our own scripts for combining those by Veithen, Gonze and Ghosez's formula", "known_error": "In our tests on three crystals whose gaps in r²SCAN are under 1.5 eV, CdSe's r was 0.9 times the measured one, GaAs's 1.4 times, and CuCl's had the wrong sign."}, "notes": ["r is in Voigt's notation, with x, y and z along a, b and c. Symmetry gives the entries that aren't listed, and all change sign in the inverted crystal.", "Each largest value is over all polarisations of the light and directions of the field. The field's sense, which isn't given, is the one that makes r positive, and its parts' signs follow that.", "A field E changes the refractive index n by −n³rE/2.", "Copper's filled 3d levels lie too high in r²SCAN, which often makes the gap far too narrow, so the electrons' response may be several times too large.", "The remaining notes are on the crystal's structure and ground state.", "r²SCAN+rVV10 puts Cu's and Ag's filled d levels too high, so such a compound's gap is typically 0.6 to 1.1 eV too narrow, and can close."], "values": {"largest_r_pm_per_V": 5.27, "largest_n3r_pm_per_V": 109, "largest_n3r_over_the_permittivity_along_the_field_pm_per_V": 10.9, "of_the_largest_r": {"light_polarised": "at θ = 53° from z and φ = 22° from x", "field": "at θ = 59° from z and φ = 23° from x", "electrons_part_pm_per_V": 4.32, "ions_part_pm_per_V": 0.94, "clamped_permittivity_along_the_field": 10.1, "vibrations_that_give_most": [{"frequency_cm-1": 64, "part_pm_per_V": 0.78, "kinetic_energy": "62% on Se, 23% on Cu and 14% on In"}, {"frequency_cm-1": 173, "part_pm_per_V": 0.14, "kinetic_energy": "47% on Cu, 32% on Se and 18% on In"}]}, "r_pm_per_V": {"r51": -3.33, "r41": -3.27, "r13": -3.13, "r63": -2.97}, "electrons_parts_pm_per_V": {"r51": -3.47, "r41": -1.83, "r13": -3.42, "r63": -1.81}, "ions_parts_pm_per_V": {"r51": 0.14, "r41": -1.44, "r13": 0.29, "r63": -1.16}, "refractive_indices_for_light_polarised": {"across c": 2.756, "along c": 2.738}}, "structure": {"cell": {"a": 5.78, "c": 10.32}, "sites": [["Cu", "2a", 0, 0, 0], ["In", "2b", 0, 0, 0.5], ["Si", "2c", 0, 0.5, 0.25], ["Se", "8g", 0.2279, 0.2422, 0.1402]], "relaxed_in": "r²SCAN+rVV10", "starting_structure": "a calculated one, made by putting other elements into a structure from the Materials Project or the Crystallography Open Database and relaxing it with the learned potential PET-OMat"}, "ground_state": {"method": "r²SCAN+rVV10", "program": "dft", "energy_above_hull_meV_per_atom": 0, "magnetic_order": "none"}, "notes_on_the_results": {"notes": ["The electrons' response keeps r²SCAN's own gap, which is about 1.5 eV on its k-mesh, though a mesh can miss the band edges. The cell is clamped, as above its acoustic resonances, so the part that a piezoelectric strain adds is left out.", "The product n³r is largest for about the same light and field as r.", "The ratio of n³r to the clamped permittivity along the field is largest for about the same light and field as r."]}, "run_times": {"this_property": ["r²SCAN DFPT Raman tensors and χ⁽²⁾ with their ground state (7 atoms, 4×4×4 k-mesh, 7×7×7 k-mesh for the density and further k-points of its own for the field's response): 3.2 min on 16 vCPUs (AMD EPYC).", "r²SCAN+rVV10 finite-difference Γ-point phonons with their ground state (7 atoms, 128 k-points): 49 s on 16 vCPUs (AMD EPYC).", "r²SCAN DFPT permittivity and Born charges with their ground state (7 atoms, 128 k-points, further k-points of its own for the field's response): 33 s on 16 vCPUs (AMD EPYC).", "Together these used 73 vCPU-minutes."]}}